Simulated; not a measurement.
{"formula": "Hf2TiPtN", "space_group": "P4/mmm", "property": "magnetic ordering temperature, exchange couplings and magnons", "method": {"name": "r²SCAN linear response, with a classical Monte Carlo", "program": "The DFT code and UppASD 6.0.2"}, "notes": ["The spins are turned slightly, with all the electrons free to relax, and the energy is mapped on E = −Σ J e·e over pairs of unit vectors, so a positive J favours parallel spins.", "The Curie–Weiss temperature is much rougher than an ordering temperature, and can have the wrong sign where couplings compete.", "A coupling's neighbours are the number of such pairs that an atom of its first site has, on average.", "The values leave out spin–orbit coupling."], "caution": "Some of these results are doubtful; see the notes after them.", "structure": {"cell": {"a": 4.359, "c": 4.096}, "sites": [["Hf", "2e", 0, 0.5, 0.5], ["Ti", "1a", 0, 0, 0], ["Pt", "1c", 0.5, 0.5, 0], ["N", "1b", 0, 0, 0.5]], "relaxed_in": "r²SCAN", "starting_structure": "a calculated one from the Alexandria database"}, "values": {"neel_temperature_K": 51, "mean_field_temperature_K": 71, "curie_weiss_temperature_K": 3.0, "model_keeps_the_order": true, "magnon_bandwidth_meV": 179, "fastest_magnon_speed_km_per_s": null, "mean_spins_with_what_they_induce_μB": {"Ti": 0.3}, "chief_couplings": [{"pair": "Ti–Ti", "distance_Å": 4.1, "neighbours": 2, "spins": "opposed", "J_meV": -3.97}, {"pair": "Ti–Ti", "distance_Å": 4.36, "neighbours": 4, "spins": "opposed", "J_meV": -0.79}, {"pair": "Ti–Ti", "distance_Å": 5.98, "neighbours": 8, "spins": "parallel", "J_meV": 1.16}, {"pair": "Ti–Ti", "distance_Å": 6.17, "neighbours": 4, "spins": "parallel", "J_meV": -0.34}, {"pair": "Ti–Ti", "distance_Å": 7.4, "neighbours": 8, "spins": "opposed", "J_meV": 0.25}, {"pair": "Ti–Ti", "distance_Å": 8.72, "neighbours": 4, "spins": "parallel", "J_meV": 0.17}]}, "ground_state": {"method": "r²SCAN", "program": "dft", "energy_above_hull_meV_per_atom": 98, "magnetic_order": "antiferromagnetic", "kind_of_order_is_decided_in_this_method": false}, "notes_on_the_results": {"notes": ["No d or f shell in it has a moment of over 0.25 μB, so the model takes the atoms with the largest moments for its spins. Such moments needn't act as rigid spins, so its temperatures may be far off.", "In this calculation it is a metal.", "All of one atom's couplings add up to: Ti +18.4 meV. In such a sum each counts as positive where it favours this order. The model fades them out between 12 and 24 Å, and each sum is of the faded ones, though the chief couplings are given whole. In the model, parallel spins lie 8.8 meV per spin above this order, with the structure held.", "In the model this order is stable against every small turn, so no spiral, canting or other order lies lower.", "Moments this small change their size as they turn, which the model leaves out, so the temperatures may be wrong by a factor of two or more.", "The magnons are from linear spin-wave theory without anisotropy. The long waves' speed in the slowest direction couldn't be settled. The higher magnons would be broadened by the electrons' spin flips. The model holds these small moments at a fixed size, so its magnons may be far off.", "The response is on a k-mesh of 600 points, with a smearing of 0.1 eV.", "A metal's distant couplings converge slowly. In our test on 142 metals of up to 16 atoms, by the force theorem, a k-mesh 1.5 times as fine, with the couplings faded out by 36 Å, changed the mean-field temperature by a median 1%. It changed those stiffnesses and magnon speeds that we would give as values by a median 3%, and one in ten by over 14%, and it reversed the order's stability against small turns in 9 of the metals.", "The state that began with all its spins parallel has lost its moments, and lies 2.0 meV per spin above this order in r²SCAN, which is far less than parallel spins do in the model. The long magnons' speed rests on that energy, so the model's, 56 km/s, isn't given as a value.", "The remaining notes are on the crystal's structure and ground state.", "The magnetic order is undecided, since the lowest states are too close to rank with confidence. Only some starts reach its moments, and DFT often gives such a metal moments that the real one lacks, so this one's may not be real.", "Spin–orbit coupling takes the ground state's density of states at the Fermi level from 0.42 to 0.52 per eV per atom."]}, "run_times": {"this_property": ["r²SCAN single point (10 atoms, 5×5×5 k-mesh, spin-polarised, light settings): 8 s on 4 vCPUs (AMD EPYC).", "r²SCAN single point with exchange couplings (10 atoms, 600 k-points, spin-polarised): 18 min on 8 vCPUs (Intel Xeon).", "UppASD, classical Heisenberg Monte Carlo temperature scan with the model's ground state and spin waves (2 spins and 754 couplings per cell, supercells of some thousands of spins): 5.3 min on 2 vCPUs (AMD EPYC).", "Together these used 2.6 vCPU-hours."]}}